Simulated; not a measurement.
{"formula": "Mg4Pt2In3", "space_group": "C2/m", "property": "plasma frequency and Fermi velocity", "method": {"name": "r²SCAN", "program": "The DFT code and BoltzTraP2 26.3.1", "known_error": "In our tests on 28 metals, its plasma frequencies missed the measured ones by 13% in the median and were mostly too high, most of all in the magnets Fe and FeSn, at 1.7 and 2.6 times the measured."}, "notes": ["BoltzTraP2 interpolated the bands from 894 irreducible k-points. The sums over the Fermi surface are at 300 K, without spin–orbit coupling. The plasma frequency is Drude's, unscreened. All electrons are taken to have one mean free path λ, which isn't calculated. Correlations that make electrons heavier are left out."], "values": {"plasma_frequency_eV": 4.94, "rms_fermi_velocity_1e5_m_per_s": 8.51, "resistivity_times_mean_free_path_1e-16_ohm_m2": 18.3, "lowest_plasma_frequency_eV": 3.99, "highest_plasma_frequency_eV": 5.63, "resistivity_times_mean_free_path_along_best_axis_1e-16_ohm_m2": 14.8, "resistivity_times_mean_free_path_along_worst_axis_1e-16_ohm_m2": 26.2}, "structure": {"cell": {"a": 14.142, "b": 4.527, "c": 5.716, "beta": 99.57}, "sites": [["Mg", "4i", 0.2119, 0, 0.1645], ["Mg", "4i", 0.4182, 0, 0.6458], ["Pt", "4i", 0.396, 0, 0.1099], ["In", "2a", 0, 0, 0], ["In", "4i", 0.1505, 0, 0.6473]], "relaxed_in": "r²SCAN", "starting_structure": "a calculated one from the Alexandria database"}, "ground_state": {"method": "r²SCAN", "program": "dft", "energy_above_hull_meV_per_atom": 58, "magnetic_order": "none"}, "notes_on_the_results": {"notes": ["The plasma frequency is 5.63 eV along b, 5.05 at 20° from [101] and 3.99 at 26° from [10−1], with a root mean square of 4.94. On their own k-mesh, these sums have 0.26 states per eV and atom at the Fermi level.", "The resistivity times λ is 14.8 × 10⁻¹⁶ Ω m² along b, 17.1 at 21° from [101] and 26.2 at 26° from [10−1], with a harmonic mean of 18.3."]}, "run_times": {"this_property": ["r²SCAN single point with band energies, 5 runs (9 atoms, 270 k-points): from 11 s (bands at 119 k-points) to 24 s (bands at 894 k-points) on 16 vCPUs (AMD EPYC), summing to 79 s.", "BoltzTraP2, band interpolation and Boltzmann transport, 3 runs (9 atoms, 6 bands): from 13 s (314 irreducible k-points) to 15 s (894 irreducible k-points) on 4 vCPUs (Intel Xeon), summing to 43 s.", "Together these used 24 vCPU-minutes."]}}